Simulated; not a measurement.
{"formula": "LaCu9Ag2", "space_group": "R-3m", "property": "orbital make-up of the electronic states", "method": {"name": "r²SCAN, with Löwdin's projections of the states", "program": "our DFT code", "known_error": "In our tests on 61 crystals, our DFT code and VASP agreed within 0.05 eV on a centre and 1 point on a share nine times in ten, but another choice of orbitals often changes a share by 10 to 60% of itself, and typically moves a centre by 0.1 eV, or by 0.3 for an early metal's d and 0.7 for a metal's p."}, "notes": ["Our DFT code projects the states on free atoms' orbitals, made orthogonal by Löwdin's method, and our own script averages over energy, so counts and shares are approximate.", "A shell's centre is the mean energy of the middle 80% of its filled states, over all its element's atoms, and its marks are the means around their 10% and 90% points. Its count includes its share of the bonds, so a formally empty shell has one too.", "Energies are from the Fermi level, and states are counted down to −12 eV, or −17 for La 5d. A shell may have gaps between its marks, so its centre is a mean and needn't be a level. Weight in a distant band can pull a mark far out, and the centre too.", "Densities of states are of both spins, and are converged to about 5%, except beside narrow peaks and in dips. Those at the Fermi level are averaged over about 0.1 eV, so beside a steep edge they take in its tail.", "The d shell of La is wide enough to take in part of the neighbours' states, so its weight in the filled states and at the Fermi level can be too high.", "The f shell of La is empty in the free atom, so its count is mixed in from other states, and its weight in the filled states and at the Fermi level depends much on the projection."], "caution": "Some of these results are doubtful; see the notes after them.", "structure": {"cell": {"a": 5.014, "c": 23.823}, "sites": [["La", "3a", 0, 0, 0], ["Cu", "3b", 0, 0, 0.5], ["Cu", "6c", 0, 0, 0.3334], ["Cu", "18h", 0.1651, 0.8349, 0.2475], ["Ag", "6c", 0, 0, 0.1464]], "relaxed_in": "r²SCAN", "starting_structure": "a calculated one from the Alexandria database"}, "values": {"filled_shells": {"La 5d": {"electrons_per_atom": 2.7, "centre_eV": -3.06, "lower_mark_eV": -5.7, "upper_mark_eV": -0.3}, "La 4f": {"electrons_per_atom": 0.2, "centre_eV": -2.52, "lower_mark_eV": -4.5, "upper_mark_eV": -0.3}, "Cu 3d": {"electrons_per_atom": 9.8, "centre_eV": -3.03, "lower_mark_eV": -4.4, "upper_mark_eV": -2.0}, "Ag 4d": {"electrons_per_atom": 9.9, "centre_eV": -4.79, "lower_mark_eV": -5.7, "upper_mark_eV": -3.0}}, "states_at_the_fermi_level_per_eV_per_atom": 0.37, "mean_states_per_eV_per_atom_in_ranges_from_the_fermi_level": {"−1.5 to 0 eV": 0.33, "−0.3 to 0 eV": 0.4, "0 to 0.3 eV": 0.34, "0 to 1.5 eV": 0.36}, "shares_at_the_fermi_level_percent": {"Cu 3d": 23, "La 5d": 20, "La 4f": 2, "Ag 4d": 1, "the rest": 53}, "states_at_the_fermi_level_per_eV_per_atom_of_its_element": {"La 5d": 0.89, "La 4f": 0.1, "Cu 3d": 0.11, "Ag 4d": 0.033}}, "ground_state": {"method": "r²SCAN", "program": "our DFT code", "energy_above_hull_meV_per_atom": 30, "magnetic_order": "none"}, "notes_on_the_results": {"notes": ["Within 1.5 eV of the Fermi level the density of states, per eV and atom and averaged over about 0.1 eV, is highest (0.50) at the lower end of that range. Within 1.5 eV of the Fermi level it is lowest (0.23) at −0.80 eV.", "The rest of the states lies in shells that aren't named, such as most elements' outer s, or in no orbital, as between the atoms. At the Fermi level it is so large that the named shells are a poor description. Most metals' empty p shells aren't projected on, so their neighbours' counts and shares take in part of that weight."]}, "run_times": {"this_property": ["Our DFT code, r²SCAN single point with density of states (12 atoms, 8×8×8 k-mesh, 15×15×15 k-mesh for the density of states): 39 s on 16 vCPUs (AMD EPYC)."]}}